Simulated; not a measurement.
{"formula": "C9H6O4Zn", "space_group": "P2_1/c", "property": "spin–orbit splittings at the band edges", "method": {"name": "r²SCAN with spin–orbit coupling", "program": "dft", "known_error": "In our tests on 11 semiconductors with no atom heavier than tellurium, r²SCAN's split-off energies were typically 5% under the measured ones (in Carrier and Wei, arXiv:cond-mat/0403409), while its gaps are usually too narrow, and its spin splittings have had only one test against measurement (Sakano et al., arXiv:1205.3005)."}, "notes": ["The bands, and so the gap, were made self-consistent with spin–orbit coupling, with no atom moved.", "The crystal has an inversion, which with time reversal keeps every level twofold, so no band's spins are split.", "Coordinates of k are in the reciprocal axes of the conventional cell.", "The remaining notes are on the crystal's structure and ground state.", "The gap in r²SCAN+rVV10 is typically 20 to 30% too narrow, by our tests."], "caution": "The crystal's structure or ground state is in some doubt; see the notes after the results.", "values": {"r²SCAN_gap_without_the_coupling_eV": 3.26, "r²SCAN_gap_with_the_coupling_eV": 3.26, "valence_top_at": "near k = (0.5, 0, −0.12)", "conduction_bottom_at": "Γ", "valence_spin_splitting_meV": 0, "valence_spin_splitting_coefficient_α_eV_Å": 0, "conduction_spin_splitting_meV": 0, "conduction_spin_splitting_coefficient_α_eV_Å": 0}, "structure": {"cell": {"a": 4.505, "b": 11.424, "c": 15.211, "beta": 93.11}, "sites": [["Zn", "4e", 0.1822, 0.1259, 0.0002], ["H", "4e", -0.1201, 0.5585, 0.0892], ["H", "4e", 0.066, 0.1329, 0.3099], ["H", "4e", 0.0906, 0.7098, 0.764], ["H", "4e", 0.1536, 0.6693, 0.1017], ["H", "4e", 0.2592, 0.0872, 0.5422], ["H", "4e", 0.3399, 0.576, 0.2958], ["C", "4e", 0.048, 0.5967, 0.1348], ["C", "4e", 0.2229, 0.5573, 0.6348], ["C", "4e", 0.2714, 0.6514, 0.7832], ["C", "4e", 0.3147, 0.7526, 0.4314], ["C", "4e", 0.2757, 0.5077, 0.1645], ["C", "4e", 0.3658, 0.5675, 0.7246], ["C", "4e", 0.4113, 0.659, 0.867], ["C", "4e", 0.3638, 0.0799, 0.6078], ["C", "4e", 0.4094, 0.5112, 0.2491], ["O", "4e", 0.0167, 0.1129, 0.8821], ["O", "4e", 0.0663, 0.7036, 0.4147], ["O", "4e", 0.3485, 0.0067, 0.0799], ["O", "4e", 0.4774, 0.7328, 0.5006]], "relaxed_in": "r²SCAN+rVV10", "starting_structure": "a measured one from the Crystallography Open Database"}, "ground_state": {"method": "r²SCAN+rVV10", "program": "dft", "energy_above_hull_meV_per_atom": 159, "magnetic_order": "none"}, "notes_on_the_results": {"notes": ["Without the coupling, neither edge is a threefold level that lies clear of the other bands, so no split-off energy is given.", "The remaining notes are on the crystal's structure and ground state.", "Its volume ends 7% smaller than in the measured structure from which it began."]}, "run_times": {"this_property": ["r²SCAN single point, 2 runs (80 atoms): 10 s (12 k-points) and 19 s (60 k-points) on 16 vCPUs (AMD EPYC).", "r²SCAN single point with band energies, 3 runs (80 atoms, 12 k-points): from 20 s (bands at 26 k-points) to 36 s (bands at 55 k-points) on 16 vCPUs (AMD EPYC), summing to 78 s.", "r²SCAN+SOC single point with band energies (80 atoms, 12 k-points, with a search for the band edges over many further k-points): 50 s on 16 vCPUs (AMD EPYC).", "Together these used 42 vCPU-minutes."]}}